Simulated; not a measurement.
{"formula": "Ti2MnCo5B2", "space_group": "P4/mbm", "property": "a calculation that gave no result", "of": {"calculation": "magnetocrystalline anisotropy", "settings": {"functional": "r2SCAN", "self-consistent": false}}, "method": {"name": "magnetocrystalline anisotropy, for the crystal as relaxed in r²SCAN", "program": "dft"}, "notes": ["The remaining notes are on the crystal's structure and ground state.", "r²SCAN puts the magnetic metals Cr, Fe and Co too low in energy beside many of their compounds, so one that has been made can seem unstable, most of all where that element is among its competing phases.", "r²SCAN can give a metal moments that are too large, or that the real one lacks, and can choose the wrong order."], "structure": {"cell": {"a": 8.468, "c": 2.929}, "sites": [["Ti", "4g", 0.1762, 0.6762, 0], ["Mn", "2a", 0, 0, 0], ["Co", "2c", 0, 0.5, 0.5], ["Co", "8j", 0.069, 0.2196, 0.5], ["B", "4g", 0.3795, 0.8795, 0]], "relaxed_in": "r²SCAN", "starting_structure": "a calculated one from the Open Quantum Materials Database"}, "ground_state": {"method": "r²SCAN", "program": "dft", "energy_above_hull_meV_per_atom": 32, "magnetic_order": "ferromagnetic"}, "notes_on_the_results": {"notes": ["The anisotropy is not settled, since the spins' response to spin–orbit coupling comes out unstable. An unstable response may be the method's fault, or the calculated collinear order may be no minimum."]}, "run_times": {"this_calculation": ["r²SCAN single point with force-theorem magnetic anisotropy, stopped by an error, 3 runs (20 atoms, 325 k-points, spin-polarised): 99 s to 4.2 min each on 16 vCPUs (Intel Xeon), summing to 7.7 min."]}}